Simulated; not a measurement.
{"formula": "Na3GaS3", "space_group": "P2_1/c", "property": "Bader charges", "method": {"name": "r²SCAN, with Bader's analysis of the density", "program": "our DFT code", "known_error": "In our tests on over 100 crystals, our DFT code's and VASP's mean charges of an element differed by 0.01 e in the median, and by about 0.3 e at most, in perchlorates, where our DFT code's match a calculation with all the electrons."}, "notes": ["Sites are numbered by element in the order of the structure's list, and are given only where an element's atoms differ by 0.05 e or more.", "A Bader charge is not an oxidation state: in a salt it's usually smaller, and in an alloy it also counts how the atoms share the space.", "Our own script averages the atoms' charges, and gives any maximum of the density on a bond between two like atoms of a non-metal or metalloid to those atoms.", "The remaining notes are on the crystal's structure and ground state.", "The gap in r²SCAN is typically 20 to 30% too narrow, by our tests."], "structure": {"cell": {"a": 7.17, "b": 6.903, "c": 14.47, "beta": 118.94}, "sites": [["Na", "4e", 0.0672, 0.0365, 0.29], ["Na", "4e", 0.2722, 0.5044, 0.6104], ["Na", "4e", 0.3076, 0.0043, 0.6012], ["Ga", "4e", 0.332, 0.6416, 0.4168], ["S", "4e", 0.0491, 0.7447, 0.9258], ["S", "4e", 0.3431, 0.7417, 0.2725], ["S", "4e", 0.3538, 0.1969, 0.9302]], "relaxed_in": "r²SCAN", "starting_structure": "a calculated one from the Materials Project"}, "values": {"mean_charges_e": {"Na": 0.86, "Ga": 1.26, "S": -1.28}, "charges_of_unlike_sites_e": {"S1": -1.33, "S2": -1.34, "S3": -1.18}, "mean_basin_volumes_Å3": {"Na": 9.9, "Ga": 12.1, "S": 38.2}}, "ground_state": {"method": "r²SCAN", "program": "our DFT code", "energy_above_hull_meV_per_atom": 0, "magnetic_order": "none"}, "run_times": {"this_property": ["Our DFT code, r²SCAN single point with Bader charges (28 atoms, 64 k-points): 19 s on 16 vCPUs (AMD EPYC)."]}}